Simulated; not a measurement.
{"formula": "Rb3La3PuO8", "space_group": "R-3m", "property": "refractive index and optical absorption", "method": {"name": "r²SCAN by independent particles, moved to HSE06's gap, without excitons, local fields, phonons or spin–orbit coupling", "program": "dft", "known_error": "We have no test on magnets, and in our tests on 54 other crystals with direct gaps over 1.2 eV, it missed the refractive index measured below the gap by 3% on average."}, "notes": ["Spin–orbit coupling, which is left out, splits a partly filled f shell, and may change the gap and this spectrum markedly.", "The onsets share the error of HSE06's gap. We have no test on such magnets, and in our tests on four magnetic dioxides of actinides HSE06 missed the measured gap by 0.3 eV on average.", "Coordinates of k are in the reciprocal axes of the conventional cell.", "The remaining notes are on the crystal's structure and ground state.", "A partly filled 5f shell has several states in r²SCAN, and a calculation can end in one that is up to 0.1 eV per atom above the lowest, with another gap and another ranking of the magnetic orders.", "r²SCAN puts the filled 5f levels of plutonium too high and the empty ones too low, so the real gap may be much wider than r²SCAN's, as it was by 1.5 to 2 eV in our tests of three dioxides.", "r²SCAN can choose the wrong magnetic order, or give one to a crystal that really has none."], "caution": "Some of these results are doubtful; see the notes after them.", "values": {"refractive_index_at_long_wavelengths": 1.79, "electronic_permittivity": 3.2, "refractive_index_at_589_nm": 1.82, "refractive_index_at_589_nm_by_polarisation": {"across c": 1.86, "along c": 1.73}, "birefringence_at_long_wavelengths": 0.12, "birefringence_at_589_nm": 0.132, "abbe_number": 38, "onset_of_direct_absorption_at_1_per_μm_eV": 3.41, "onset_above_band_gap_eV": 0.29, "onset_of_direct_absorption_at_10_per_μm_eV": 5.5, "direct_absorption_at_589_nm_per_μm": 0, "efficiency_of_an_ideal_solar_cell_0.5_μm_thick_by_direct_absorption_percent": 1.0}, "structure": {"cell": {"a": 7.365, "c": 19.737}, "sites": [["Rb", "9d", 0.5, 0, 0.5], ["La", "9e", 0.5, 0, 0], ["Pu", "3a", 0, 0, 0], ["O", "6c", 0, 0, 0.2739], ["O", "18h", 0.1544, 0.8456, 0.0561]], "relaxed_in": "r²SCAN", "starting_structure": "a calculated one from the Alexandria database"}, "ground_state": {"method": "r²SCAN", "program": "dft", "energy_above_hull_meV_per_atom": 24, "magnetic_order": "ferromagnetic", "kind_of_order_is_decided_in_this_method": false}, "notes_on_the_results": {"notes": ["Every transition is moved up by 2.00 eV, which makes the least direct gap 3.35 eV, as in HSE06. The band gap in HSE06 is 3.12 eV, and without phonons nothing is absorbed between the two.", "The transition across r²SCAN's least direct gap, at the zone-boundary point k = (0, 0.5, 1), is forbidden or nearly so: its Kane energy 2|p|²/m is under 0.01 eV. No transition at that point up to 3.0 eV higher has a mean Kane energy of 1 eV.", "Some polarisation reaches 1 per μm at 3.38 eV, but from 4.20 to 4.59 eV none does, and only at 5.18 eV do they all. By axis, it is first reached at 3.39 eV across c and 5.14 eV along c. In between, the strongest absorption falls back to 0.03 per μm, at 3.76 eV.", "Up to 10 eV, the mean ε₂, smoothed by 0.1 eV, has a peak of 3.3 at 8.7 eV.", "Sunlight (AM1.5G) offers 1.3 mA/cm² above the band gap of 3.12 eV, of which a film 500 nm thick on a mirror, with no reflection at its front, absorbs 0.4 by direct transitions. With only the radiative loss of a perfect absorber with that gap, a film's efficiency would be 1.0%. That is as uncertain as the absorption near the edge.", "The shift exceeds the gap that it corrects, so the strength of the absorption near the edge is uncertain. Where that absorption is strong, the index is uncertain too, even at long wavelengths. In a magnet one shift for all transitions is crude, and those within an ion's own shell, which colour many such crystals, are missing. Its magnetic order, with its orbitals, has less symmetry than the given structure, and so adds to any difference between polarisations. Domains, or warmth, would average that part out. With Pu, spin–orbit coupling could lower the edge by anything from almost nothing to about 1.2 eV, and no value from this spectrum is corrected for that. If p, d or f levels of Pu form a band edge, spin–orbit coupling mixes them, which can brighten a weak or forbidden transition, though not one that parity forbids, and can shrink the spread between polarisations. r²SCAN misplaces the f levels of La and Pu, so the transitions from or to them are unreliable.", "The order of its spins splits polarisations that the given structure makes alike, so the spread of the onsets is unsure, and the birefringence may owe something to that order.", "A weaker band lies below the main absorption, and the onset at 1 per μm may be either's.", "The remaining notes are on the crystal's structure and ground state.", "The ground state's moments on plutonium are the spins alone, without the orbital moments that spin–orbit coupling brings. The real moments on plutonium, and their order, may be quite different, or they may vanish.", "The magnetic order is undecided, since the lowest states are too close to rank with confidence.", "The gap depends on the order: in r²SCAN and on the same k-points, another state, with opposed spins and no net moment, has a gap that is 0.09 eV wider.", "A distortion to a lower symmetry shifts atoms by up to 0.01 Å, which is averaged out in the structure that is given."]}, "run_times": {"this_property": ["HSE06 single point with band energies, 2 runs (15 atoms, 3×3×3 k-mesh, bands at 5 k-points, spin-polarised): 5.3 to 7.5 min each on 16 vCPUs (Intel Xeon).", "PBEsol+U single point, 2 runs (15 atoms, 2×2×2 k-mesh, spin-polarised): 24 to 26 s each on 4 vCPUs (Intel Xeon).", "PBEsol+U search for the lowest filling of the orbitals (15 atoms, 2×2×2 k-mesh, spin-polarised, light settings): 72 s on 4 vCPUs (Intel Xeon).", "r²SCAN single point with independent-particle optics, 2 runs (15 atoms, 5×5×5 k-mesh, spin-polarised): 36 s (1 k-point for the optics, 70 empty bands) and 19 min (108 empty bands, k·p interpolation between the k-points) on 16 vCPUs.", "Together these used 8.7 vCPU-hours."]}}